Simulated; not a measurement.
{"formula": "InAlO3", "space_group": "R-3", "property": "phonon spectrum", "method": {"name": "harmonic phonons by finite displacements in r²SCAN", "program": "The DFT code for the forces and phonopy 4.13 for the interpolation, with our own scripts for the force constants and sums", "known_error": "In our tests of r²SCAN on insulators without moments, the highest optical frequency at Γ, without any longitudinal shift, was typically 1.3% from the measured one (91 crystals) and the entropy at 298 K 1.2% (62), with nine in ten within about 6 and 4%, but one soft polar mode was 30% too low."}, "notes": ["The force constants are from frozen waves at 8 distinct wavevectors, on a superlattice that is at least 15 Å across.", "The LO–TO splitting is from Born charges and ε∞ found by perturbation theory with r²SCAN.", "The optical frequencies at Γ are without the shift of the longitudinal modes.", "The sums over the modes are given whether or not the crystal survives to each temperature, and leave out anharmonicity and thermal expansion.", "An instability between the calculated wavevectors could be missed, as could a weak one to a uniform strain.", "The Debye temperature is that of a Debye spectrum with the same mean frequency, and can lie far from the usual one, which rests on the sound waves.", "The dispersion's lines are in the reciprocal axes of the conventional cell, and run from Γ up to the wave that doubles the primitive cell. A point with * is interpolated, which is least sure for the lowest branches, and can make a real mode imaginary. At ζ = 0 the longitudinal modes have their shift for that direction.", "Wavevectors q are in the reciprocal axes of the conventional cell.", "The remaining notes are on the crystal's structure and ground state.", "The gap in r²SCAN is typically 20 to 30% too narrow, by our tests."], "caution": "The crystal's structure or ground state is in some doubt; see the notes after the results.", "structure": {"cell": {"a": 5.095, "c": 14.016}, "sites": [["In", "6c", 0, 0, 0.1362], ["Al", "6c", 0, 0, 0.3457], ["O", "18f", 0.0175, 0.3839, 0.9243]], "relaxed_in": "r²SCAN", "starting_structure": "a calculated one from the Open Quantum Materials Database"}, "values": {"has_imaginary_modes": false, "highest_frequency_cm-1": 748, "optical_frequencies_at_gamma_cm-1": [148, 204, 204, 239, 239, 251, 319, 319, 344, 378, 378, 392, 392, 444, 469, 469, 481, 487, 487, 534, 559, 559, 565, 616, 680, 680, 693], "highest_longitudinal_frequency_at_gamma_cm-1": 748, "frequencies_at_zone_boundary_cm-1": {"q = (1/2, 0, 1/2)": [103, 107, 129, 132, 193, 209, 223, 271, 296, 314, 324, 354, 368, 385, 418, 418, 434, 435, 468, 478, 489, 506, 533, 562, 579, 592, 686, 688, 706, 715], "q = (0, 1/2, 1)": [109, 121, 133, 158, 163, 191, 226, 277, 296, 321, 325, 360, 369, 376, 404, 410, 421, 434, 478, 482, 499, 530, 553, 590, 591, 605, 636, 689, 691, 711], "q = (0, 0, 3/2)": [120, 120, 122, 146, 146, 203, 249, 249, 286, 332, 332, 336, 376, 376, 422, 422, 435, 465, 465, 471, 471, 487, 581, 587, 587, 607, 666, 666, 704, 743]}, "dispersion_cm-1": {"(ζ, 0, 0)": {"ζ = 0": [0, 0, 0, 148, 204, 204, 239, 251, 256, 319, 319, 344, 378, 390, 392, 392, 444, 469, 469, 481, 487, 534, 553, 559, 565, 616, 680, 680, 693, 742], "ζ = 3/4": [91, 115, 124, 151, 192, 197, 228, 265, 282, 321, 330, 344, 375, 389, 400, 421, 432, 445, 457, 485, 503, 524, 546, 578, 591, 602, 659, 679, 702, 722], "ζ = 3/2": [109, 121, 133, 158, 163, 191, 226, 277, 296, 321, 325, 360, 369, 376, 404, 410, 421, 434, 478, 482, 499, 530, 553, 590, 591, 605, 636, 689, 691, 711]}, "(ζ, ζ, 0)": {"ζ = 0": [0, 0, 0, 148, 204, 204, 239, 251, 256, 319, 319, 344, 378, 390, 392, 392, 444, 469, 469, 481, 487, 534, 553, 559, 565, 616, 680, 680, 693, 742], "ζ = 1/3*": [94, 126, 127, 156, 162, 207, 248, 257, 268, 303, 355, 363, 380, 389, 399, 419, 432, 437, 459, 474, 489, 509, 554, 562, 586, 602, 667, 689, 703, 708], "ζ = 1/2": [109, 121, 133, 158, 163, 191, 226, 277, 296, 321, 325, 360, 369, 376, 404, 410, 421, 434, 478, 482, 499, 530, 553, 590, 591, 605, 636, 689, 691, 711]}, "(0, 0, ζ)": {"ζ = 0": [0, 0, 0, 148, 204, 204, 239, 239, 319, 319, 336, 344, 378, 378, 392, 392, 444, 469, 469, 487, 487, 493, 559, 559, 565, 613, 680, 680, 693, 748], "ζ = 3/4*": [68, 68, 125, 141, 184, 184, 244, 244, 318, 325, 325, 342, 374, 374, 411, 411, 439, 465, 465, 482, 482, 490, 572, 572, 574, 609, 674, 674, 699, 745], "ζ = 3/2": [120, 120, 122, 146, 146, 203, 249, 249, 286, 332, 332, 336, 376, 376, 422, 422, 435, 465, 465, 471, 471, 487, 581, 587, 587, 607, 666, 666, 704, 743]}}, "density_of_states": {"bin_width_cm-1": 40, "percent_of_modes": [0, 1, 6, 7, 5, 5, 5, 5, 7, 8, 11, 7, 7, 5, 7, 3, 3, 8, 1]}, "mean_frequency_cm-1": 404, "mean_frequency_by_element_cm-1": {"In": 180, "Al": 403, "O": 479}, "debye_temperature_of_the_mean_frequency_K": 775, "widest_gap_cm-1": 0, "zero_point_energy_meV_per_atom": 75.1, "vibrational_free_energy_meV_per_atom": {"50 K": 75, "100 K": 74, "200 K": 68, "298 K": 55, "600 K": -19, "1000 K": -171}, "vibrational_entropy_J_per_K_mol_atoms": {"50 K": 0.7, "100 K": 3.0, "200 K": 9.4, "298 K": 15.7, "600 K": 30.2, "1000 K": 42.3}, "isochoric_heat_capacity_J_per_K_mol_atoms": {"50 K": 1.7, "100 K": 5.6, "200 K": 13.4, "298 K": 18.0, "600 K": 22.8, "1000 K": 24.1}, "isochoric_specific_heat_at_298_K_J_per_g_K": 0.474, "mean_on_site_force_constant_N_per_m": {"In": 293, "Al": 286, "O": 238}, "rms_displacement_along_one_axis_at_298_K_Å": {"In": 0.061, "Al": 0.06, "O": 0.067}, "rms_displacement_along_one_axis_at_0_K_Å": {"In": 0.032, "Al": 0.043, "O": 0.051}, "rms_displacement_by_axis_at_298_K_Å": {"In": {"c": 0.062, "perpendicular to c": 0.06}, "Al": {"c": 0.062, "perpendicular to c": 0.059}, "O": {"c": 0.07, "perpendicular to c": 0.065}}}, "ground_state": {"method": "r²SCAN", "program": "dft", "energy_above_hull_meV_per_atom": 60, "magnetic_order": "none"}, "notes_on_the_results": {"notes": ["The zone's boundary is listed only where a wave doubles the cell. The softest mode there has 89% of its kinetic energy on In. In moves furthest.", "The spectrum has no gap wider than 6 cm⁻¹.", "The remaining notes are on the crystal's structure and ground state.", "Another structure of this formula, one from the Materials Project in space group P6_3/mmc, lies 28 meV per atom below the crystal."]}, "run_times": {"this_property": ["r²SCAN single point, 11 runs (10 atoms, 256 k-points): 8 to 27 s each on 4 vCPUs, summing to 3.4 min.", "r²SCAN single point, 97 runs: from 7 s (20 atoms, 128 k-points) to 61 s (40 atoms, 64 k-points) on 16 vCPUs, summing to 50 min.", "r²SCAN DFPT permittivity and Born charges with their ground state (10 atoms, 98 k-points, further k-points of its own for the field's response): 10 s on 16 vCPUs (AMD EPYC).", "phonopy, phonon spectrum and thermal properties from given force constants (10 atoms): 5 s on 4 vCPUs (AMD EPYC).", "phonopy, phonon density of states from given force constants (10 atoms): 4 s on 4 vCPUs (AMD EPYC).", "phonopy, phonon dispersion from given force constants (10 atoms): 2 s on 4 vCPUs (AMD EPYC).", "Together these used 14 vCPU-hours."]}}